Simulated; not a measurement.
{"formula": "NbI5", "space_group": "P-1", "property": "the gap, split-off energies, and Rashba and valley splittings of an insulator", "method": {"name": "a study of the band edges with spin–orbit coupling, starting from the crystal as relaxed in r²SCAN+rVV10", "program": "dft", "settings": {"functional": "r2SCAN"}, "run_in": "r²SCAN with spin–orbit coupling", "as_run": ["The DFT code calculated the crystal again in r²SCAN with spin–orbit coupling, self-consistently and with no atom moved."], "in_general": "The DFT code finds the band edges self-consistently with spin–orbit coupling, on the ground state's structure. A Rashba or other linear coefficient is half the slope at which the spins' branches part, from where time reversal joins them. In r²SCAN, split-off energies lie typically 5% under the measurements in Carrier and Wei (arXiv:cond-mat/0403409). One giant Rashba splitting matches Sakano's photoemission (arXiv:1205.3005). The gaps are too narrow. The DFT code gives the levels and spins. Our own scripts take their differences and slopes, and take the crystal field out of a split-off energy by Hopfield's model."}, "notes": ["The DFT code calculated the crystal again in r²SCAN with spin–orbit coupling, self-consistently and with no atom moved.", "The crystal has an inversion, which with time reversal keeps every level twofold, so no band's spins are split."], "caution": "Some of these results are doubtful; see the notes after them.", "values": {"band_gap_with_spin–orbit_coupling_in_r²SCAN_in_eV": 0.6, "split-off_energy_of_the_valence_edge_in_r²SCAN_in_eV": null, "spin_splitting_at_the_valence_edge_in_r²SCAN_in_meV": 0, "linear_coefficient_of_the_valence_edge's_spin_splitting_in_r²SCAN_in_eV_Å": 0, "share_of_Rashba's_pattern_in_the_valence_edge's_spins_in_r²SCAN_in_%": 0, "share_of_the_valence_edge's_spins_on_one_axis_in_r²SCAN_in_%": null, "overall_share_of_the_valence_edge's_spins_on_one_axis_in_r²SCAN_in_%": null, "split-off_energy_of_the_conduction_edge_in_r²SCAN_in_eV": null, "spin_splitting_at_the_conduction_edge_in_r²SCAN_in_meV": 0, "linear_coefficient_of_the_conduction_edge's_spin_splitting_in_r²SCAN_in_eV_Å": 0, "share_of_Rashba's_pattern_in_the_conduction_edge's_spins_in_r²SCAN_in_%": 0, "share_of_the_conduction_edge's_spins_on_one_axis_in_r²SCAN_in_%": null, "overall_share_of_the_conduction_edge's_spins_on_one_axis_in_r²SCAN_in_%": null, "valley_splitting_of_the_valence_edge_in_r²SCAN_in_meV": 0}, "structure": {"cell": {"a": 7.031, "b": 7.623, "c": 10.353, "alpha": 108.98, "beta": 90.95, "gamma": 116.28}, "sites": [["Nb", "2i", 0.1069, 0.2231, 0.2236], ["I", "2i", 0.0759, 0.8129, 0.558], ["I", "2i", 0.1272, 0.6113, 0.85], ["I", "2i", 0.2479, 0.1897, 0.9542], ["I", "2i", 0.3167, 0.0052, 0.2507], ["I", "2i", 0.4606, 0.592, 0.3369]], "relaxed_in": "r²SCAN+rVV10", "starting_structure": "a measured one from the Crystallography Open Database"}, "notes_on_the_results": {"notes": ["Band gap with the coupling: 0.60 eV, indirect, from Γ to a point near k = (0.33, 0.17, −0.33), against 0.88 eV without it. Here k is in the reciprocal axes of the conventional cell.", "Without the coupling, the valence edge at Γ has three levels within 212 meV. With it, the second pair of levels there lies 176 meV lower than the first, and the third 459 meV lower. The closest fit to one threefold level has a split-off energy of 339 meV. That doesn't count as a value, since without the coupling another level lies only 106 meV beyond them, and may be among those pairs.", "Without the coupling, the conduction edge isn't a threefold level that lies clear of the other bands, so it gets no split-off energy."]}, "run_times": {"this_calculation": ["r²SCAN single point (12 atoms, 24 k-points): 13 s on 4 vCPUs (AMD EPYC).", "r²SCAN single point (12 atoms, 90 k-points): 9 s on 16 vCPUs (AMD EPYC).", "r²SCAN single point with band energies, 3 runs (12 atoms, 60 k-points): from 9 s (bands at 15 k-points) to 19 s (bands at 190 k-points) on 16 vCPUs (AMD EPYC), summing to 39 s.", "r²SCAN+SOC single point with band energies (12 atoms, 48 k-points, with a search for the band edges over many further k-points): 26 s on 16 vCPUs (AMD EPYC).", "Together these used 21 vCPU-minutes."]}}